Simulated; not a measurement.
{"formula": "HgZn3Se4", "space_group": "Pmn2_1", "property": "Seebeck coefficient against doping and temperature", "of": {"carriers": "holes"}, "method": {"name": "Boltzmann equation at a constant relaxation time, on HSE06's bands with spin–orbit coupling, as our own script fitted them to its levels and r²SCAN's", "program": "The DFT code and BoltzTraP2 26.3.1", "known_error": "In our only tests with gaps over 1 eV in r²SCAN, on three oxides and TiCoSb, whose gaps reach 2.2 eV, it fell short of all 14 measured coefficients, typically by a third. Our checks add no k-points between the lines that a note describes, so a value can occasionally be off by several times what they show, above all where many bands cross near an edge, as in a supercell."}, "notes": ["Each mass is that of one parabolic band with as many holes and the same conductivity or Seebeck coefficient.", "The values without an axis are for grains of all orientations side by side.", "While one sign of carrier conducts, the coefficient depends on how the relaxation time changes with energy, and not on its length. The second set of values has scattering in proportion to the density of states, which in doped crystals missed measurements by more, nearly always falling short, and sometimes had the wrong sign.", "Doping only moves the Fermi level in the static crystal's bands, which is crude at 10²¹ per cm³. Phonon drag and polarons are left out, and whether the crystal can be so doped or so heated isn't calculated.", "The remaining notes are on the crystal's structure and ground state.", "Without spin–orbit coupling, a narrow gap in r²SCAN+rVV10 of a compound of Sb, Te, Hg or Tl can be too wide as well as too narrow."], "caution": "Some of these results are doubtful; see the notes after them.", "values": {"net_doping_per_cm3": [1e+18, 1e+19, 1e+20, 1e+21], "seebeck_coefficient_microvolt_per_K": {"300 K": [446, 262, 126, 40], "600 K": [580, 384, 205, 77], "900 K": [648, 451, 261, 110]}, "seebeck_coefficient_with_scattering_by_density_of_states_microvolt_per_K": {"300 K": [null, null, 69, 17], "600 K": [482, 289, 131, 34], "900 K": [558, 362, 182, 53]}, "seebeck_coefficient_by_axis_microvolt_per_K": {"a": {"300 K": [null, null, 110, 40], "600 K": [558, 363, 192, 76], "900 K": [635, 438, 252, 108]}, "b": {"300 K": [454, 270, 131, 40], "600 K": [586, 391, 209, 76], "900 K": [652, 455, 264, 107]}, "c": {"300 K": [502, 312, 144, 41], "600 K": [605, 408, 216, 81], "900 K": [662, 464, 271, 116]}}, "conductivity_over_relaxation_time_1e18_per_ohm_m_s": {"300 K": [0.04, 0.38, 3.2, 27], "600 K": [0.033, 0.33, 3.1, 27], "900 K": [0.03, 0.3, 3.0, 26]}, "conductivity_over_relaxation_time_by_axis_1e18_per_ohm_m_s": {"a": {"300 K": [null, null, 3.8, 29], "600 K": [0.041, 0.41, 3.6, 29], "900 K": [0.035, 0.35, 3.3, 28]}, "b": {"300 K": [0.036, 0.34, 3.0, 28], "600 K": [0.031, 0.31, 3.0, 27], "900 K": [0.029, 0.29, 2.9, 26]}, "c": {"300 K": [0.023, 0.24, 2.7, 25], "600 K": [0.026, 0.26, 2.7, 25], "900 K": [0.027, 0.27, 2.7, 25]}}, "undoped_seebeck_coefficient_microvolt_per_K": {"900 K": -673}, "undoped_seebeck_coefficient_with_scattering_by_density_of_states_microvolt_per_K": {"900 K": -896}, "undoped_seebeck_coefficient_by_axis_microvolt_per_K": {"a": {"900 K": -630}, "b": {"900 K": -655}, "c": {"900 K": -728}}, "undoped_conductivity_over_relaxation_time_1e18_per_ohm_m_s": {"900 K": 0.00021}, "undoped_conductivity_over_relaxation_time_by_axis_1e18_per_ohm_m_s": {"a": {"900 K": 0.00021}, "b": {"900 K": 0.00019}, "c": {"900 K": 0.00022}}, "undoped_carriers_of_each_sign_per_cm3": {"900 K": 910000000000000.0}, "fermi_level_below_the_valence_band_top_eV": {"300 K": [-0.06, 0.0, 0.09, 0.33], "600 K": [-0.2, -0.08, 0.06, 0.31], "900 K": [-0.37, -0.19, 0.01, 0.3]}, "conductivity_mass_in_electron_masses": {"300 K": [0.7, 0.74, 0.88, 1.0], "600 K": [0.86, 0.86, 0.91, 1.0], "900 K": [0.93, 0.93, 0.96, 1.1]}, "seebeck_mass_in_electron_masses": {"300 K": [null, 0.75, 1.0, 1.3], "600 K": [0.98, 0.99, 1.1, 1.3], "900 K": [1.1, 1.1, 1.2, 1.4]}, "highest_power_factor_over_relaxation_time_1e10_W_per_m_K2_s": {"300 K": 5.3, "600 K": 16, "900 K": 32}, "doping_at_that_power_factor_per_cm3": {"300 K": 2e+20, "600 K": 1e+21, "900 K": 1e+21}, "seebeck_coefficient_at_that_power_factor_microvolt_per_K": {"300 K": 105, "600 K": 77, "900 K": 110}, "with_a_coefficient_of_at_least_100_microvolt_per_K": {"highest_power_factor_over_relaxation_time_1e10_W_per_m_K2_s": {"600 K": 16}, "doping_at_that_power_factor_per_cm3": {"600 K": 5e+20}, "seebeck_coefficient_at_that_power_factor_microvolt_per_K": {"600 K": 101}}, "gap_of_these_bands_eV": 1.59}, "structure": {"cell": {"a": 8.127, "b": 7.031, "c": 6.69}, "sites": [["Hg", "2a", 0, 0.1651, 0], ["Zn", "2a", 0, 0.8261, 0.4948], ["Zn", "4b", 0.2495, 0.3357, 0.4927], ["Se", "2a", 0, 0.161, 0.3953], ["Se", "2a", 0, 0.8109, 0.86], ["Se", "4b", 0.2364, 0.6579, 0.3583]], "relaxed_in": "r²SCAN+rVV10", "starting_structure": "a calculated one from the Alexandria database"}, "ground_state": {"method": "r²SCAN+rVV10", "program": "dft", "energy_above_hull_meV_per_atom": 15, "magnetic_order": "none"}, "notes_on_the_results": {"notes": ["The bands are r²SCAN's, corrected by a fit to HSE06's own levels at 36 k-points. Near the edges the fit misses a point that is left out of it by about 3 meV, on average.", "The bands have a gap of 1.59 eV, against a gap of 1.06 eV in r²SCAN with spin–orbit coupling.", "Within 0.3 eV of their top, the valence bands have maxima at Γ (one valley) and at Γ (one valley, 0.07 eV lower).", "The sums count the calculated bands' states within 1.2 eV of the band edges, with BoltzTraP2's limit on the Fermi function's argument (fd._FD_XMAX) set to 60. For the second set, our script finds the mean squared velocity at each energy in bins of 0.005 meV, on up to eight randomly shifted k-meshes.", "BoltzTraP2 interpolated the bands from 420 k-points that symmetry leaves distinct, and misses further points near the edges by about 1 meV. The crystal's lattice planes lie up to 8.1 Å apart, so each k-point near a band edge was put on a line of 12 across the zone, at right angles to those planes. As a check, the sums were repeated with lines of half as many, and with a Fourier series that is smoother from one line to the next, each time with other random shifts. That changes the given tables of Seebeck coefficients and conductivities by 5% or less, with a coefficient's size taken as at least 86 μV/K and at most 500. Any that it changes by over 5%, or doesn't give, is null, as is an axis's coefficient wherever its conductivity is. So is any mass or power factor that rests on one, or itself changes by over 10%, or whose best doping isn't settled.", "The undoped values hang on the gap, and the coefficient above all on the assumption that electrons and holes have the same relaxation time. At 900 K they hold only for a perfect crystal, since a real one's defects can outnumber so few carriers. At 300 and 600 K so few carriers cross the gap that they aren't given.", "The highest power factor is sought among the dopings of 10¹⁷ to 10²¹ per cm³ that give the coefficient the carriers' own sign, and leave the Fermi level within 0.5 eV of the gap. At 600 and 900 K it is still rising at one of those limits. At 600 K its coefficient is under 100 μV/K in size, so the carriers' own conduction of heat would leave a poor thermoelectric."]}, "run_times": {"this_property": ["r²SCAN single point, 2 runs (16 atoms): 26 s (36 k-points) and 62 s (96 k-points) on 4 vCPUs (Intel Xeon).", "r²SCAN single point with band energies (16 atoms, 36 k-points, bands at 72 k-points): 19 s on 16 vCPUs (AMD EPYC).", "r²SCAN single point with band energies (16 atoms, 36 k-points, bands at 5 k-points): 12 s on 4 vCPUs (AMD EPYC 9R45).", "r²SCAN+SOC single point with band energies, 6 runs (16 atoms, 36 k-points): from 26 s (bands at 6 k-points) to 68 s (bands at 52 k-points) on 16 vCPUs (AMD EPYC), summing to 4.2 min.", "Gaussian-process model of a hybrid's correction to the bands, 3 runs: 1 to 2 s each on 4 vCPUs (AMD EPYC), summing to 5 s.", "HSE06+SOC single point with band energies, 5 runs (16 atoms, 12 k-points, bands at 6 k-points, light settings): 1.9 to 2.4 min each on 32 vCPUs (AMD EPYC), summing to 11 min.", "r²SCAN+SOC single point with band energies, 5 runs (16 atoms, 36 k-points, bands at 62 k-points): 87 s to 4.4 min each on 16 vCPUs (Intel Xeon), summing to 17 min.", "BoltzTraP2, band interpolation and Boltzmann transport, 3 runs (16 atoms, 16 bands): from 14 s to 23 s (both of those: 420 irreducible k-points) on 4 vCPUs (AMD EPYC), summing to 56 s.", "BoltzTraP2, band interpolation and search for valleys (16 atoms, 16 bands, 116 irreducible k-points): 5 s on 4 vCPUs (AMD EPYC).", "Together these used 12 vCPU-hours."]}}